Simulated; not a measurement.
{"formula": "LiYF4", "space_group": "I4_1/a", "property": "refractive index and optical absorption", "method": {"name": "r²SCAN by independent particles, moved to HSE06's gap, without excitons, local fields, phonons or spin–orbit coupling", "program": "dft", "known_error": "In our tests on 54 crystals with direct gaps over 1.2 eV, it missed the refractive index measured below the gap by 3% on average, while Abbe numbers were about a quarter too high, and absorption near the edge was often only half the measured."}, "notes": ["The onsets rest on HSE06's gap, which is too narrow in such halides, and leave out excitons, which lower a real edge and so take back part of that error. In our tests on five, that gap lay from 1.5 eV under the measured edge of absorption to 0.3 above it.", "The remaining notes are on the crystal's structure and ground state.", "The gap of a halide in r²SCAN is typically 25 to 35% too narrow, by our tests."], "caution": "The crystal's structure or ground state is in some doubt; see the notes after the results.", "values": {"refractive_index_at_long_wavelengths": 1.48, "electronic_permittivity": 2.19, "refractive_index_at_589_nm": 1.49, "refractive_index_at_589_nm_by_polarisation": {"across c": 1.48, "along c": 1.5}, "birefringence_at_long_wavelengths": 0.013, "birefringence_at_589_nm": 0.013, "abbe_number": 100, "onset_of_direct_absorption_at_1_per_μm_eV": 10.36, "onset_above_band_gap_eV": 0.03, "onset_of_direct_absorption_at_10_per_μm_eV": 10.41, "direct_absorption_at_589_nm_per_μm": 0, "efficiency_of_an_ideal_solar_cell_0.5_μm_thick_by_direct_absorption_percent": 0.0}, "measured": ["Measured: refractive index 1.4 (tetragonal, at 1000 nm, average over directions).", "Measured: refractive index 1.447 (in the basal plane, n_infinity, electronic long-wavelength limit).", "Measured: refractive index 1.4704 (single crystal, at 1053 nm, along c, 300 K).", "Measured: refractive index 1.448 (at 1053 nm).", "Measured: refractive index 1.448 (tetragonal, single crystal, at 1053 nm, in the basal plane).", "Measured: refractive index 1.47 (single crystal, along c, 298 K).", "Measured: refractive index 1.477 (single crystal, at 633 nm).", "Measured: refractive index 1.448 (single crystal, in the basal plane, 298 K).", "Measured: refractive index 1.477 (tetragonal, single crystal, at 1060 nm, along c)."], "structure": {"origin_choice": 2, "cell": {"a": 5.158, "c": 10.73}, "sites": [["Li", "4a", 0, 0.25, 0.125], ["Y", "4b", 0, 0.25, 0.625], ["F", "16f", 0.1638, 0.0305, 0.794]], "relaxed_in": "r²SCAN", "starting_structure": "a measured one from the Crystallography Open Database"}, "ground_state": {"method": "r²SCAN", "program": "dft", "energy_above_hull_meV_per_atom": 0, "magnetic_order": "none"}, "notes_on_the_results": {"notes": ["Every transition is moved up by 1.38 eV, which makes the least direct gap 10.34 eV, as in HSE06. That is also its band gap, to within 0.02 eV.", "The transition across r²SCAN's least direct gap, at Γ, is allowed: its Kane energy 2|p|²/m is 6.16 eV, as a mean over polarisations (5.2 across c and 8.0 along c). That is summed over the 3 transitions within about 0.03 eV of the lowest.", "The polarisations' onsets lie close together: their spread, from where one reaches 1 per μm to where all do, is 0.01 eV.", "Up to 17 eV, the mean ε₂, smoothed, has a peak of 4.1 at 13.0 eV.", "The remaining notes are on the crystal's structure and ground state.", "Learned potentials relaxed some other structures of this formula and put them higher, and DFT didn't calculate them, so one may still be lower."]}, "run_times": {"this_property": ["HSE06 single point with band energies (12 atoms, 32 k-points, bands at 4 k-points): 12 s on 16 vCPUs (AMD EPYC).", "r²SCAN single point with independent-particle optics, 2 runs (12 atoms, 128 k-points): 8 s (1 k-point for the optics, 39 empty bands) and 98 s (52 empty bands) on 4 vCPUs (AMD EPYC).", "Together these used 10 vCPU-minutes."]}}